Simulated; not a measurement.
{"formula": "Cs6H5I", "space_group": "C2/m", "property": "electric field gradients and quadrupole couplings", "method": {"name": "r²SCAN+rVV10", "program": "dft", "known_error": "In our tests on 74 crystals, 83 quadrupole couplings of various elements lay typically 10% from the measured ones, and within 25% four times in five, though small ones can be far off."}, "notes": ["The gradients are for atoms at rest. Vzz is the tensor's principal value of largest size. A coupling is the size of eQVzz/h, for the isotope's tabulated quadrupole moment Q (Stone, IAEA, INDC(NDS)-0833, 2021). A site's number counts its element's sites in the structure's order.", "Spin–orbit coupling is left out, which can move the gradients at and beside I. In our tests it moved some heavy elements' by next to nothing, and Bi's in Bi₂Se₃ by over half.", "Our tests had no ²H.", "The remaining notes are on the crystal's structure and ground state.", "The gap in r²SCAN+rVV10 is typically 20 to 30% too narrow, by our tests."], "caution": "Some of these results are doubtful; see the notes after them.", "values": {"sites": {"Cs1": {"Vzz_1e21_V_per_m2": -5.71, "asymmetry": 0.87, "isotope": "133Cs", "quadrupole_coupling_size_MHz": 0.474, "highest_NQR_line_MHz": 0.093}, "Cs2": {"Vzz_1e21_V_per_m2": -6.15, "asymmetry": 0.19, "isotope": "133Cs", "quadrupole_coupling_size_MHz": 0.51, "highest_NQR_line_MHz": 0.109}, "H1": {"Vzz_1e21_V_per_m2": 0.084, "asymmetry": 0.37, "isotope": "2H", "quadrupole_coupling_size_MHz": 0.0058, "highest_NQR_line_MHz": 0.0049}, "H2": {"Vzz_1e21_V_per_m2": -0.06, "asymmetry": 0.04, "isotope": "2H", "quadrupole_coupling_size_MHz": 0.0041, "highest_NQR_line_MHz": 0.0031}, "H3": {"Vzz_1e21_V_per_m2": -0.023, "asymmetry": 0.99, "isotope": "2H", "quadrupole_coupling_size_MHz": 0.0016, "highest_NQR_line_MHz": 0.0016}, "I": {"Vzz_1e21_V_per_m2": 0.76, "asymmetry": 0.99, "isotope": "127I", "quadrupole_coupling_size_MHz": 12.7, "highest_NQR_line_MHz": 3.35}}}, "structure": {"cell": {"a": 8.15, "b": 13.991, "c": 8.073, "beta": 110.01}, "sites": [["Cs", "4i", 0.2296, 0, 0.7837], ["Cs", "8j", 0.2168, 0.1878, 0.2405], ["H", "2a", 0, 0, 0], ["H", "4g", 0, 0.341, 0], ["H", "4h", 0, 0.1704, 0.5], ["I", "2d", 0, 0.5, 0.5]], "relaxed_in": "r²SCAN+rVV10", "starting_structure": "a calculated one from the Alexandria database"}, "ground_state": {"method": "r²SCAN+rVV10", "program": "dft", "energy_above_hull_meV_per_atom": 49, "magnetic_order": "none"}, "notes_on_the_results": {"notes": ["By Löwdin's projections, I's p orbital along the axis of Vzz holds 1.76 electrons, and the two across it 1.77 each on average. These counts move charge from anions to cations, so they compare only between sites with like neighbours, and to about 0.03 electron. In our tests an imbalance of under 0.2 electron followed the gradient poorly.", "Where the asymmetry is near 1, Vzz's sign and axis say little."]}, "run_times": {"this_property": ["r²SCAN+rVV10 single point with electric field gradients (12 atoms, 96 k-points): 17 s on 16 vCPUs (Intel Xeon).", "r²SCAN+rVV10 single point (12 atoms, 96 k-points): 19 s on 16 vCPUs (Intel Xeon).", "Together these used 9.6 vCPU-minutes."]}}